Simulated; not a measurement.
{"formula": "Rb2AmO3", "space_group": "C2/m", "property": "Bader charges", "method": {"name": "r²SCAN, with Bader's analysis of the density", "program": "our DFT code", "known_error": "In our tests on over 100 crystals, our DFT code's and VASP's mean charges of an element differed by 0.01 e in the median, and by about 0.3 e at most, in perchlorates, where our DFT code's match a calculation with all the electrons."}, "notes": ["A Bader charge is not an oxidation state: in a salt it's usually smaller, and in an alloy it also counts how the atoms share the space.", "Our own script averages the atoms' charges, and gives any maximum of the density on a bond between two like atoms of a non-metal or metalloid to those atoms.", "The remaining notes are on the crystal's structure and ground state.", "A partly filled 5f shell has several states in r²SCAN, and a calculation can end in one that is up to 0.1 eV per atom above the lowest, with another gap and another ranking of the magnetic orders. In our tests against measurement, r²SCAN bound trivalent americium too weakly, by about 0.8 eV for each Am atom, and tetravalent by 0.4. So it can make americium divalent where it really isn't.", "r²SCAN puts the filled 5f levels of americium too high and the empty ones too low, so the real gap may be much wider than r²SCAN's, as it was by 1.5 to 2 eV in our tests of three dioxides.", "r²SCAN can choose the wrong magnetic order, or give one to a crystal that really has none."], "caution": "The crystal's structure or ground state is in some doubt; see the notes after the results.", "values": {"mean_charges_e": {"Rb": 0.81, "Am": 2.23, "O": -1.29}, "mean_basin_volumes_Å3": {"Rb": 24.1, "Am": 16.9, "O": 15.8}}, "structure": {"cell": {"a": 6.315, "b": 10.929, "c": 6.86, "beta": 108.29}, "sites": [["Rb", "2a", 0, 0, 0], ["Rb", "2d", 0, 0.5, 0.5], ["Rb", "4g", 0, 0.3446, 0], ["Am", "4h", 0, 0.1675, 0.5], ["O", "4i", 0.1667, 0, 0.6807], ["O", "8j", 0.243, 0.1991, 0.3137]], "relaxed_in": "r²SCAN", "starting_structure": "a guess, made by putting other elements into another crystal's structure, with its cell estimated from like compounds, by learned potentials and a fit to DFT's volumes"}, "ground_state": {"method": "r²SCAN", "program": "our DFT code", "energy_above_hull_meV_per_atom": null, "magnetic_order": "ferromagnetic", "kind_of_order_is_decided_in_this_method": false}, "notes_on_the_results": {"notes": ["The remaining notes are on the crystal's structure and ground state.", "The ground state's moments on americium are the spins alone, without the orbital moments that spin–orbit coupling brings. The real moments on americium, and their order, may be quite different, or they may vanish.", "The magnetic order is undecided, since the lowest states are too close to rank with confidence.", "An order of the f orbitals shifts atoms by up to 0.06 Å, which is averaged out in the structure that is given.", "The f electrons can settle in several states here, and a plain start needn't reach the lowest. So after a first relaxation and search of the magnetic orders, our DFT code searched for it, on coarse settings and with no symmetry imposed. The r²SCAN structure and order were then found again, starting from that search's orbitals, which may have less symmetry than the structure that is given. A lower state may still exist, as in a larger cell. The crystal isn't compared with competing phases, since their orbitals weren't searched in that way. The ground state wasn't run with spin–orbit coupling, since such a run can't be started from chosen orbitals here."]}, "run_times": {"this_property": ["Our DFT code, r²SCAN single point with Bader charges (12 atoms, 192 k-points, spin-polarised): 2.8 min on 4 vCPUs (Intel Xeon)."]}}